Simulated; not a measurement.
{"formula": "Sc3CrO6", "space_group": "R-3", "property": "the optical frequencies, with the atoms that move in each", "method": {"name": "lattice dynamics at Γ, starting from the crystal as relaxed in rev-vdW-DF2", "program": "VASP 6.6.1", "run_in": "rev-vdW-DF2", "as_run": ["VASP calculated the vibrations at Γ from displacements in rev-vdW-DF2, for the relaxed crystal, in its magnetic order."], "in_general": "The harmonic frequencies at the zone centre of the primitive cell are calculated in the ground state's own method and magnetic order, for a metal or an insulator. They leave out the longitudinal shift, anharmonicity and the rest of the zone, so they can't show that a crystal is stable. Against 15 or more crystals' measurements, r²SCAN's and HSE06's highest frequency was typically 2 or 3% off, more if soft. Our DFT code gives the force constants, or VASP the forces on displaced atoms, from which our own scripts take them. The scripts impose the crystal's symmetry and the acoustic sum rule, and find the modes."}, "notes": ["VASP calculated the vibrations at Γ from displacements in rev-vdW-DF2, for the relaxed crystal, in its magnetic order."], "values": {"lowest_optical_vibration_at_Γ_in_cm⁻¹": 160, "highest_vibration_at_Γ_without_the_longitudinal_shift_in_cm⁻¹": 674}, "structure": {"cell": {"a": 8.777, "c": 10.21}, "sites": [["Sc", "18f", 0.043, 0.2674, 0.2044], ["Cr", "3a", 0, 0, 0], ["Cr", "3b", 0, 0, 0.5], ["O", "18f", 0.0243, 0.2083, 0.4007], ["O", "18f", 0.0275, 0.1868, 0.8787]], "relaxed_in": "rev-vdW-DF2", "starting_structure": "a calculated one from the Alexandria database"}, "notes_on_the_results": {"notes": ["Optical vibrations at Γ in cm⁻¹, each with the element that has the largest share of its kinetic energy: 160 (×2, 57% Sc), 167 (51% Sc), 206 (90% Sc), 215 (×2, 42% Cr), 227 (×2, 86% Sc), 235 (65% Sc), 245 (91% Sc), 264 (×2, 50% Sc), 275 (63% Cr), 303 (×2, 38% O), 308 (×2, 63% O), 318 (60% O), 322 (×2, 44% O), 322 (58% O), 341 (67% O), 348 (×2, 55% O), 363 (×2, 62% O), 374 (83% O), 379 (×2, 63% Sc), 390 (×2, 62% O), 390 (75% O), 391 (92% O), 410 (×2, 86% O), 414 (66% O), 419 (×2, 60% O), 421 (80% O), 438 (97% O), 457 (58% O), 459 (×2, 77% O), 502 (×2, 93% O), 515 (75% O), 521 (×2, 89% O), 555 (×2, 99% O), 578 (96% O), 614 (×2, 91% O), 619 (×2, 97% O), 642 (96% O), 674 (98% O). In a polar crystal these are the transverse frequencies.", "Each element's frequency in cm⁻¹, if one of its atoms moved in every primitive cell, all in step, with the other atoms held, as a root mean square over sites and directions: Sc 300, Cr 329 and O 451. The root mean square of all the frequencies at Γ, with the three acoustic ones as zero, is 400 cm⁻¹."]}, "run_times": {"this_calculation": ["VASP, rev-vdW-DF2 forces in one displaced cell for Γ phonons, 20 runs (20 atoms, 81 k-points, spin-polarised): 6.6 to 13 min each on 16 vCPUs, summing to 3.1 h."]}}